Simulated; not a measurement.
{"formula": "Ti3TaNb", "space_group": "C2/m", "property": "electric field gradients and quadrupole couplings", "method": {"name": "r²SCAN", "program": "dft", "known_error": "In our tests on 74 crystals, none a known magnet or with a U, 83 quadrupole couplings lay typically 10% from the measured ones, but small ones can be far off, and in four salts with nearly degenerate d orbitals Fe's Mössbauer splittings were mostly 1.6 to 3 times too large."}, "notes": ["The gradients are for atoms at rest. Vzz is the tensor's principal value of largest size. A coupling is the size of eQVzz/h, for the isotope's tabulated quadrupole moment Q (Stone, IAEA, INDC(NDS)-0833, 2021). A site's number counts its element's sites in the structure's order.", "Spin–orbit coupling is left out, which can move the gradients at and beside Ta. In our tests it moved some heavy elements' by next to nothing, and Bi's in Bi₂Se₃ by over half.", "The gradients are those of the magnetic state, whose order, uneven filling of the orbitals or slight distortion can give a site a gradient or an asymmetry that the structure's symmetry forbids. Where it makes a site's atoms differ, the largest is given. An NQR line leaves out the hyperfine field of that order, which would split it."], "caution": "Some of these results are doubtful; see the notes after them.", "values": {"sites": {"Ti1": {"Vzz_1e21_V_per_m2": -1.81, "asymmetry": 0.74, "isotope": "49Ti", "quadrupole_coupling_size_MHz": 10.8, "highest_NQR_line_MHz": 2.19}, "Ti2": {"Vzz_1e21_V_per_m2": -2.82, "asymmetry": 0.84, "isotope": "49Ti", "quadrupole_coupling_size_MHz": 16.9, "highest_NQR_line_MHz": 3.34}, "Ti3": {"Vzz_1e21_V_per_m2": -2.97, "asymmetry": 0.84, "isotope": "49Ti", "quadrupole_coupling_size_MHz": 17.7, "highest_NQR_line_MHz": 3.51}, "Ta": {"Vzz_1e21_V_per_m2": 2.23, "asymmetry": 0.09, "isotope": "181Ta", "quadrupole_coupling_size_MHz": 171, "highest_NQR_line_MHz": 36.6}, "Nb": {"Vzz_1e21_V_per_m2": 4.87, "asymmetry": 0.46, "Vzz_axis": "at 39° to its shortest bond (to Ti)", "isotope": "93Nb", "quadrupole_coupling_size_MHz": 37.7, "highest_NQR_line_MHz": 6.17}}}, "structure": {"cell": {"a": 16.877, "b": 3.357, "c": 6.441, "beta": 105.06}, "sites": [["Ti", "4i", 0.007, 0, 0.2287], ["Ti", "4i", 0.2063, 0, 0.8347], ["Ti", "4i", 0.4075, 0, 0.4419], ["Ta", "4i", 0.1945, 0, 0.359], ["Nb", "4i", 0.3947, 0, 0.9658]], "relaxed_in": "r²SCAN", "starting_structure": "a calculated one from the Alexandria database"}, "ground_state": {"method": "r²SCAN", "program": "dft", "energy_above_hull_meV_per_atom": 70, "magnetic_order": "antiferromagnetic", "kind_of_order_is_decided_in_this_method": false}, "notes_on_the_results": {"notes": ["By Löwdin's projections, Nb's d orbitals hold 4.60 electrons, and dxy + dx²−y² − (dxz + dyz)/2 − dz² is −0.05, with z along the axis of Vzz. These counts move charge from anions to cations, so they compare only between sites with like neighbours, and to about 0.03 electron. A positive imbalance makes Vzz more positive, but uneven p orbitals, which aren't counted, often outweigh it.", "At Ti1, Ti2, Ti3 and Ta, a coarser mesh of k-points may change the gradient by up to a quarter, or by 0.04 × 10²¹ V/m² where it is small.", "Where the asymmetry is near 1, Vzz's sign and axis say little.", "The remaining notes are on the crystal's structure and ground state.", "The magnetic order is undecided, since the lowest states are too close to rank with confidence. Only some starts reach its moments, and DFT often gives such a metal moments that the real one lacks, so this one's may not be real."]}, "run_times": {"this_property": ["r²SCAN single point with electric field gradients, 2 runs (20 atoms, spin-polarised): 2.1 min (264 k-points) and 4.2 min (528 k-points) on 16 vCPUs (AMD EPYC).", "r²SCAN single point (20 atoms, 288 k-points, spin-polarised): 3.5 min on 16 vCPUs (AMD EPYC).", "Together these used 2.6 vCPU-hours."]}}